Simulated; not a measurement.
{"formula": "Sr2CaRuO6", "space_group": "I4/m", "property": "magnetic ground state among collinear orders", "method": {"name": "r²SCAN", "program": "dft", "known_error": "On oxides and halides that come out as metals without a U in our tests, it told rightly whether a magnet has a net moment or is an antiferromagnet in 25 of 44, and gave moments to 32 of 38 that have no magnetic order. Its competing phases and elements may have used any of our builds. Put on one zero, their energies agreed within 0.13 meV per atom in nine of ten, but about one magnetic run in fifty ended in another state."}, "notes": ["The moments are spins alone, and a site's is that within a sphere whose radius is about 0.4 of its atom's shortest bond. That holds only a third to three quarters of a 4d or 5d ion's spin.", "A label such as O1 counts that element's sites, in the structure's order.", "Without a U, r²SCAN can turn an insulating oxide or halide with moments into a metal.", "r²SCAN can give a metal moments that are too large, or that the real one lacks, and can choose the wrong order."], "caution": "Some of these results are doubtful; see the notes after them.", "values": {"magnetic_order": "antiferromagnetic", "kind_of_order_is_decided_in_this_method": false, "net_moment_μB_per_formula_unit": 0.0, "site_moments_μB": {"Ru": [1.03, -1.03], "O1": [0.1, -0.1], "O2": [0.05, -0.05]}, "list_of_orders": [{"order": "parallel spins", "energy_meV_per_magnetic_atom": 0}, {"order": "the ground state's order (spins opposed in none of the Ru–Ru pairs at 5.68 Å and all at 5.81 Å)", "energy_meV_per_magnetic_atom": 3.7}, {"order": "spins opposed in all of the Ru–Ru pairs at 5.68 Å and half at 5.81 Å", "energy_meV_per_magnetic_atom": 10.7}, {"order": "spins opposed in 3/4 of the Ru–Ru pairs at 5.68 Å and half at 5.81 Å", "energy_meV_per_magnetic_atom": 12.8}]}, "structure": {"cell": {"a": 5.668, "c": 8.423}, "sites": [["Sr", "4d", 0, 0.5, 0.25], ["Ca", "2a", 0, 0, 0], ["Ru", "2b", 0, 0, 0.5], ["O", "4e", 0, 0, 0.2678], ["O", "8h", 0.2075, 0.3388, 0]], "relaxed_in": "r²SCAN", "starting_structure": "a calculated one from the Open Quantum Materials Database"}, "ground_state": {"method": "r²SCAN", "program": "dft", "energy_above_hull_meV_per_atom": 7}, "notes_on_the_results": {"notes": ["By their coarse meshes of k-points, the list's energies can be several meV off.", "The crystal lies 7 meV per atom above another structure of this formula, one from Alexandria in space group P2_1/c.", "The magnetic order is undecided, since the lowest states are too close to rank with confidence. One of them has a net moment of 2.0 μB per formula unit, and the values are for another. Spins are parallel out to 5.67 Å, and opposed in all of the Ru–Ru pairs at 5.81 Å and in none at 8.02 Å. The spins form alternating (001) layers, 4.2 Å apart.", "This is the lowest state found from eight collinear starts. The list's distances and energies, per Ru, are from rougher runs with fewer k-points, on the structure relaxed from parallel spins. With the two compared states relaxed and with the full k-points, this state lies 0.8 meV per Ru below parallel spins. The list leaves out further states, from +14.2 up.", "The Ru ions lie on a symmetry axis and, by a rough count from the net moment, may have their d level partly filled. Uniform strains that split it led to no clearly lower state, but no run started from a Jahn–Teller distortion that alternates from ion to ion. So r²SCAN could have missed a gap that needs such a distortion, or an order of the orbitals or charges.", "The ground state leaves out spin–orbit coupling, which is strong on Ru, and can change or remove the moments, and with them the order and any gap."]}}